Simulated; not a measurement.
{"formula": "Na3(CO3)F", "space_group": "R-3c", "property": "refractive index and optical absorption", "method": {"name": "r²SCAN by independent particles, moved to HSE06's gap, without excitons, local fields, phonons or spin–orbit coupling", "program": "dft", "known_error": "In our tests on 54 crystals with direct gaps over 1.2 eV, it missed the refractive index measured below the gap by 3% on average, while Abbe numbers were about a quarter too high, and absorption near the edge was often only half the measured."}, "notes": ["Local fields, which are strong in a molecule or a molecular ion, would lower the index most along its bonds, and can halve the birefringence, though they hardly changed a carbonate's.", "The onsets share the error of HSE06's gap. In our tests on 19 crystals other than halides to which it gave over 6 eV, HSE06 missed the measured gap, mostly an edge of absorption, by 0.65 eV on average, and was usually too narrow.", "The remaining notes are on the crystal's structure and ground state.", "The gap in r²SCAN is typically 20 to 30% too narrow, by our tests."], "structure": {"cell": {"a": 6.647, "c": 14.029}, "sites": [["Na", "18e", 0.4276, 0, 0.25], ["C", "6a", 0, 0, 0.25], ["O", "18e", 0.8057, 0, 0.25], ["F", "6b", 0, 0, 0]], "relaxed_in": "r²SCAN", "starting_structure": "a calculated one, made by putting other elements into a structure from the Materials Project or the Crystallography Open Database and relaxing it with the learned potential PET-OMat"}, "values": {"refractive_index_at_long_wavelengths": 1.48, "electronic_permittivity": 2.19, "refractive_index_at_589_nm": 1.49, "refractive_index_at_589_nm_by_polarisation": {"across c": 1.53, "along c": 1.41}, "birefringence_at_long_wavelengths": 0.11, "birefringence_at_589_nm": 0.116, "abbe_number": 69, "onset_of_direct_absorption_at_1_per_μm_eV": 7.48, "onset_above_band_gap_eV": 1.13, "onset_of_direct_absorption_at_10_per_μm_eV": 8.41, "direct_absorption_at_589_nm_per_μm": 0, "efficiency_of_an_ideal_solar_cell_0.5_μm_thick_by_direct_absorption_percent": 0.0}, "ground_state": {"method": "r²SCAN", "program": "dft", "energy_above_hull_meV_per_atom": 7, "magnetic_order": "none"}, "notes_on_the_results": {"notes": ["Every transition is moved up by 1.21 eV, which makes the least direct gap 6.35 eV, as in HSE06. That is also its band gap.", "The transition across r²SCAN's least direct gap, at Γ, is forbidden or nearly so: its Kane energy 2|p|²/m is under 0.01 eV. The first transition at that point whose mean Kane energy is 1 eV or more lies 1.10 eV higher.", "Direct absorption that is under 1 per μm, but can still matter in a thick piece, begins at the least direct gap of 6.35 eV.", "Some polarisation reaches 1 per μm at 7.46 eV, and at 8.47 eV all of them do, a spread of 1.01 eV. By axis, it is first reached at 7.46 eV across c and 8.47 eV along c.", "Up to 13 eV, the mean ε₂, smoothed by 0.1 eV, has a peak of 4.1 at 8.8 eV."]}, "run_times": {"this_property": ["HSE06 single point with band energies (16 atoms, 3×3×3 k-mesh, bands at 3 k-points): 11 s on 16 vCPUs (Intel Xeon).", "r²SCAN single point with independent-particle optics (16 atoms, 98 k-points, 98 bands, k·p interpolation between the k-points): 20 s on 4 vCPUs (AMD EPYC).", "r²SCAN single point with independent-particle optics (16 atoms, 98 k-points, 1 k-point for the optics, 28 empty bands): 6 s on 4 vCPUs (AMD EPYC).", "Together these used 4.7 vCPU-minutes."]}}